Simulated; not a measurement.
{"formula": "Ba2CaYCo8O14", "space_group": "P1", "property": "relaxed structure and formation energy", "method": {"name": "r²SCAN+U (U = 2.3 eV on Co)", "program": "dft", "known_error": "On oxides and halides with a U in our tests, it missed measured formation enthalpies by 0.03 eV per atom and volumes by 1% on average. Its competing phases and elements may have used any of our builds. Put on one zero, their energies agreed within 0.13 meV per atom in nine of ten, but about one magnetic run in fifty ended in another state."}, "notes": ["DFT took every step of the relaxation. No distortion of lower symmetry was looked for, except any that an order of spins or orbitals brings, so the crystal may be unstable against one.", "The hull is built from a list of measured and predicted phases of these elements, in the same method. Most of those were relaxed by a learned potential and then loosely by DFT, which in a few left the potential's cell as it was.", "The energies of the metals with a U, and of O₂, F₂ and Cl₂, each have a shift that is fitted to measured formation enthalpies.", "A label such as Ba1 counts that element's sites, in the structure's order.", "Its gap is called direct or indirect in the zone of the magnetic cell, which is twice as large as the crystal's primitive cell and folds its bands.", "In our tests on oxides, the gap in r²SCAN with a U missed measured ones by 0.5 eV on average, and was about as often too wide as too narrow.", "r²SCAN+U can choose the wrong magnetic order, or give one to a crystal that really has none.", "With a U, an order of the d orbitals can distort a crystal far more than it really does."], "caution": "Some of these results are doubtful; see the notes after them.", "structure": {"cell": {"a": 6.273, "b": 6.333, "c": 10.253, "alpha": 89.43, "beta": 89, "gamma": 60.52}, "sites": [["Ba", "1a", 0, 0, 0], ["Ba", "1a", 0.3128, 0.3357, 0.4889], ["Ca", "1a", 0.9898, 0.0112, 0.6224], ["Y", "1a", 0.3217, 0.3372, 0.1239], ["Co", "1a", 0.3171, 0.8264, 0.3108], ["Co", "1a", 0.4728, 0.5086, 0.8075], ["Co", "1a", 0.4993, 0.0139, 0.8057], ["Co", "1a", 0.6444, 0.6763, 0.5517], ["Co", "1a", 0.6551, 0.6703, 0.0556], ["Co", "1a", 0.8118, 0.861, 0.3086], ["Co", "1a", 0.837, 0.334, 0.3076], ["Co", "1a", 0.9959, 0.4902, 0.8065], ["O", "1a", 0.1397, 0.6798, 0.2361], ["O", "1a", 0.1511, 0.6878, 0.7722], ["O", "1a", 0.1864, 0.1672, 0.2663], ["O", "1a", 0.1942, 0.1878, 0.7176], ["O", "1a", 0.3312, 0.7571, 0.496], ["O", "1a", 0.4581, 0.5479, 0.9929], ["O", "1a", 0.4908, 0.9878, 0.9968], ["O", "1a", 0.6519, 0.671, 0.7407], ["O", "1a", 0.6602, 0.6735, 0.238], ["O", "1a", 0.6757, 0.1778, 0.2261], ["O", "1a", 0.68, 0.1898, 0.7816], ["O", "1a", 0.739, 0.8963, 0.4981], ["O", "1a", 0.8293, 0.3618, 0.4955], ["O", "1a", 0.9733, 0.4567, 0.9977]], "relaxed_in": "r²SCAN+U (U = 2.3 eV on Co)", "before_relaxation": {"source": "a calculated one from the Materials Project", "space_group": "Cm", "cell": {"a": 11.092, "b": 6.442, "c": 10.381, "beta": 90.69}, "sites": [["Ba", "2a", 0, 0, 0], ["Ba", "2a", 0.318, 0, 0.4978], ["Ca", "2a", 0.3254, 0, 0.1058], ["Y", "2a", 0.9903, 0, 0.611], ["Co", "2a", 0.4886, 0, 0.7919], ["Co", "2a", 0.6536, 0, 0.5327], ["Co", "2a", 0.662, 0, 0.0309], ["Co", "2a", 0.8266, 0, 0.2901], ["Co", "4b", 0.0757, 0.2446, 0.2916], ["Co", "4b", 0.2425, 0.2482, 0.7894], ["O", "2a", 0.1524, 0, 0.2266], ["O", "2a", 0.1627, 0, 0.7221], ["O", "2a", 0.4983, 0, 0.9794], ["O", "2a", 0.6562, 0, 0.7193], ["O", "2a", 0.6623, 0, 0.2252], ["O", "2a", 0.8181, 0, 0.4722], ["O", "4b", 0.0823, 0.2522, 0.4816], ["O", "4b", 0.2303, 0.2549, 0.9782], ["O", "4b", 0.4046, 0.2429, 0.7196], ["O", "4b", 0.4104, 0.2709, 0.2275]]}}, "values": {"formation_energy_eV_per_atom": -1.939, "energy_above_hull_meV_per_atom": 18, "band_gap_eV": 1.01, "gap_is_direct": false, "least_direct_gap_eV": 1.05, "density_g_per_cm3": 5.15, "volume_Å3_per_atom": 13.64, "magnetic_order": "antiferromagnetic", "kind_of_order_is_decided_in_this_method": true, "net_moment_μB_per_formula_unit": 0.0, "dimensions_of_bonding": 3, "is_polar": true, "nearest_neighbours_Å": {"Co–O": 1.8, "Y–O": 2.2, "Ca–O": 2.31, "Ba–O": 2.73}, "neighbours": {"Ba1": "12 O at 2.81 to 3.54 Å [BaO₁₂ anticuboctahedron]", "Ba2": "8 O at 2.73 to 3.33 Å [1 more O at 3.50 Å]", "Ca": "6 O at 2.31 to 2.42 Å [CaO₆ octahedron, angles 82 to 100°]", "Y": "6 O at 2.20 to 2.34 Å [YO₆ octahedron, angles 84 to 96°]", "Co1, Co3, Co6, Co7 and Co8": "4 O at 1.91 to 2.01 Å [CoO₄ tetrahedron, angles 101 to 123°]", "Co2, Co4 and Co5": "4 O at 1.80 to 1.97 Å [CoO₄ tetrahedron, angles 99 to 130°]", "O1 and O7": "2 Co at 1.85 to 1.97 Å (105 to 113° apart), 1 Y at 2.21 to 2.33 Å and 2 Ba at 2.99 to 3.23 Å", "O2, O5, O11 and O12": "2 Co at 1.80 to 1.98 Å (107 to 110° apart), 1 Ca at 2.33 to 2.42 Å and 1 Ba at 2.73 to 2.90 Å", "O3, O6, O10 and O14": "2 Co at 1.87 to 1.98 Å (105 to 114° apart), 1 Y at 2.20 to 2.34 Å and 2 Ba (1 at 2.81 to 2.90 and 1 at 3.32 to 3.53 Å)", "O4 and O13": "2 Co at 1.84 to 1.93 Å (109 to 113° apart), 1 Ca at 2.31 to 2.33 Å and 2 Ba (1 at 2.74 to 2.95 and 1 at 3.33 to 3.54 Å)", "O8 and O9": "4 Co at 1.87 to 2.01 Å"}, "shortest_distances_of_other_pairs_Å": {"Co–Co": 3.05, "Ba–Co": 3.55, "Y–Co": 3.56, "Ca–Co": 3.57, "Ba–Y": 3.74, "Ba–Ca": 3.76}, "lowest_mixture_of_other_formulas": [{"formula": "Ba6Y2Co4O15", "space_group": "P2/c", "share_of_atoms": 0.301, "formation_energy_eV_per_atom": -2.565, "structure_is_from": "the Materials Project"}, {"formula": "CoO", "space_group": "P6_3mc", "share_of_atoms": 0.298, "formation_energy_eV_per_atom": -1.233, "structure_is_from": "the Materials Project"}, {"formula": "Co3O4", "space_group": "Fd-3m", "share_of_atoms": 0.248, "formation_energy_eV_per_atom": -1.309, "structure_is_from": "the Materials Project"}, {"formula": "CaO", "space_group": "Fm-3m", "share_of_atoms": 0.077, "formation_energy_eV_per_atom": -3.293, "structure_is_from": "the Materials Project"}, {"formula": "Ba5Y8Co4O21", "space_group": "I4/m", "share_of_atoms": 0.077, "formation_energy_eV_per_atom": -3.14, "structure_is_by_analogy": true}], "energy_above_that_mixture_meV_per_atom": 18}, "notes_on_the_results": {"notes": ["The crystal's relaxation began in space group Cm with 26 atoms in the primitive cell, and didn't keep that symmetry.", "Through its 12 O, Ba1 shares faces with 1 Ca and 3 Y, edges with 12 Co, and corners with 10 Ba. Through its 8 O, Ba2 shares a face with 1 Y, edges with 2 Ca and 5 Co, and corners with 6 Ba, 1 Ca and 6 Co. Through its 6 O, Ca shares a face with 1 Ba, edges with 2 Ba, and corners with 1 Ba and 12 Co. Through its 6 O, Y shares faces with 4 Ba, and corners with 12 Co. Through its 4 O, each Co shares edges with 1 to 3 Ba, and corners with 0 to 2 Ba, 0 to 3 Ca, 0 to 3 Y and 6 Co (Co–O–Co 105 to 114°).", "The formation energy is relative to bcc Ba, fcc Ca, hcp Y (ferromagnetic in r²SCAN, unlike the real metal; the moments lower that metal by about 40 meV per Y atom), Co's fitted energy and O₂'s fitted energy.", "The CoO in the mixture lies 4 meV per atom below its usual form, which is in space group Fm-3m (COD 1533087).", "No other structure of this formula was found to lie lower.", "Occupations of the d shells' natural orbitals, out of 1 for each spin, with U = 2.3 eV on Co: Co6, majority 0.99 × 4, 0.98 and minority 0.99 × 2, 0.14, 0.11 × 2; Co5, majority 1.00 × 2, 0.99 × 3 and minority 0.99, 0.36, 0.26, 0.23, 0.20; Co4, majority 1.00 × 2, 0.99 × 3 and minority 1.00, 0.35, 0.29, 0.22, 0.19; Co2, majority 1.00 × 2, 0.99 × 2, 0.98 and minority 1.00, 0.37, 0.27, 0.22, 0.19. Other sites are left out.", "The electrons with a U may settle in several states, and this is the lowest that a search found in this cell. The orbitals with a U have less symmetry than the starting structure, and the atoms were free to follow."]}, "run_times": {"relaxation_and_ground_state": ["The learned potential PET-OMat, first guess at the structure, which DFT may not use (26 atoms): 16 s on 4 vCPUs (AMD EPYC).", "r²SCAN+U single point, 184 runs: from 13 s (26 atoms, 32 k-points, light settings) to 3.8 min (52 atoms, 72 k-points, spin-polarised) on 16 vCPUs, summing to 2.2 h.", "r²SCAN+U single point, 3 runs (26 atoms): from 48 s (48 k-points, light settings) to 98 s (24 k-points, spin-polarised) on 4 vCPUs (AMD EPYC), summing to 3.7 min.", "r²SCAN+U search for the lowest filling of the orbitals, 5 runs (26 atoms, spin-polarised, light settings): from 1.7 min (12 k-points) to 32 min (9 k-points) on 4 vCPUs (AMD EPYC), summing to 75 min.", "r²SCAN+U search for the lowest filling of the orbitals (52 atoms, 4 k-points, spin-polarised, light settings): 71 s on 16 vCPUs (AMD EPYC).", "r²SCAN+U relaxation, 24 runs (spin-polarised): from 31 s (26 atoms, 32 k-points, 2 steps) to 15 min (52 atoms, 32 k-points, 22 steps) on 16 vCPUs (AMD EPYC), summing to 1.7 h.", "r²SCAN+U single point, 29 runs (spin-polarised): from 82 s (26 atoms, 84 k-points, light settings) to 11 min (52 atoms, 16 k-points, light settings) on 16 vCPUs (AMD EPYC), summing to 1.7 h.", "r²SCAN+U single point, 3 runs (26 atoms, 108 k-points, spin-polarised): 5.6 to 6.8 min each on 32 vCPUs (AMD EPYC), summing to 19 min.", "r²SCAN+U single point, with its SCF unconverged, 3 runs (26 atoms, 108 k-points, spin-polarised): 8.8 to 11 min each on 16 vCPUs (AMD EPYC), summing to 28 min.", "r²SCAN+U single point with band energies, 2 runs (52 atoms, 72 k-points, spin-polarised): 3.6 min (bands at 45 k-points) and 3.8 min (bands at 61 k-points) on 16 vCPUs (AMD EPYC).", "Together these used 114 vCPU-hours."]}}